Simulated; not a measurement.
{"formula": "PdGa", "space_group": "P2_13", "property": "relaxed structure and ground state", "method": {"name": "optB88-vdW", "program": "VASP 6.6.1", "in_general": "The crystal is relaxed with density functional theory in VASP, a plane-wave PAW code, using optB88-vdW, a nonlocal van der Waals functional, with spin. DFT starts from a learned potential's guess (PET-MAD or PET-OMat) where that lies near the starting structure, and from the starting structure too where the guess goes far. A few collinear magnetic orders are tried wherever a moment survives, and the relaxation keeps the starting symmetry unless such an order lowers it. All this is at 0 K, for perfectly ordered crystals, without zero-point energy, spin–orbit coupling or a Hubbard U. VASP gives the energies, forces and stresses, and our own optimiser moves the atoms and the cell, with the stress corrected for the finite cutoff."}, "structure": {"cell": {"a": 4.968}, "sites": [["Pd", "4a", 0.3596, 0.3596, 0.3596], ["Ga", "4a", 0.6579, 0.6579, 0.6579]], "relaxed_in": "optB88-vdW", "starting_structure": "a measured one from the Crystallography Open Database", "before_relaxation": {"space_group": "P2_13", "cell": {"a": 4.897}, "sites": [["Pd", "4a", 0.3576, 0.3576, 0.3576], ["Ga", "4a", 0.657, 0.657, 0.657]]}}, "values": {"volume_Å3_per_atom": 15.32, "density_g_per_cm3": 9.54, "formation_energy_eV_per_atom": -0.6, "band_gap_eV": 0.0, "magnetic_order": "none"}, "measured": ["Measured at 295 K: a = 4.897 Å (Armbrüster et al., Zeitschrift für Kristallographie - New Crystal Structures 225, 617, 2010; COD 8103055). The relaxed volume is 4.4% larger. In the measured cell, the relaxed fractional coordinates put every atom within 0.02 Å of its measured place."], "notes_on_the_results": {"notes": ["Relaxed PdGa: space group P2_13, 8 atoms in the primitive cell, 15.32 Å³ per atom, 9.54 g/cm³", "Neighbours: Pd has 7 Ga (1 at 2.57, 3 at 2.60 and 3 at 2.76 Å) and 6 Pd at 3.05 Å. Ga has 7 Pd (1 at 2.57, 3 at 2.60 and 3 at 2.76 Å) and 6 Ga at 3.08 Å.", "Formation energy: −0.600 eV per atom, from fcc Pd (space group Fm-3m, ferromagnetic in optB88-vdW, unlike the real metal) and α-Ga (space group Cmce).", "Magnetism: no moments. No lower state came from starting with parallel spins.", "Band gap (optB88-vdW): none, so it is a metal. The density of states at the Fermi level, averaged over about 0.1 eV, is 0.33 per eV per atom."]}, "run_times": {"this_calculation": ["VASP, optB88-vdW single point, 4 runs (8 atoms): from 24 s (250 k-points, light settings) to 57 s (250 k-points, spin-polarised, light settings) on 16 vCPUs, summing to 3.0 min.", "The learned potential PET-OMat, finite-difference Hessian to precondition DFT's relaxation (8 atoms): 9 s on 4 vCPUs (AMD EPYC).", "VASP, optB88-vdW relaxation (8 atoms, 250 k-points, 4 steps): 2.3 min on 16 vCPUs (Intel Xeon).", "VASP, optB88-vdW single point with band energies (8 atoms, 432 k-points, bands at 60 k-points): 86 s on 16 vCPUs (AMD EPYC).", "Together these used 1.8 vCPU-hours."]}}